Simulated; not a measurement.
{"formula": "GeO2", "space_group": "I4/m", "property": "spin–orbit splittings at the band edges", "method": {"name": "r²SCAN with spin–orbit coupling", "program": "dft", "known_error": "In our tests on 11 semiconductors with no atom heavier than tellurium, r²SCAN's split-off energies were typically 5% under the measured ones (in Carrier and Wei, arXiv:cond-mat/0403409), while its gaps are usually too narrow, and its spin splittings have had only one test against measurement (Sakano et al., arXiv:1205.3005)."}, "notes": ["The bands, and so the gap, were made self-consistent with spin–orbit coupling, with no atom moved.", "The crystal has an inversion, which with time reversal keeps every level twofold, so no band's spins are split.", "The remaining notes are on the crystal's structure and ground state.", "The gap in r²SCAN is typically 20 to 30% too narrow, by our tests."], "values": {"r²SCAN_gap_without_the_coupling_eV": 3.8, "r²SCAN_gap_with_the_coupling_eV": 3.81, "valence_top_at": "Γ", "conduction_bottom_at": "Γ", "valence_spin_splitting_meV": 0, "valence_spin_splitting_coefficient_α_eV_Å": 0, "conduction_spin_splitting_meV": 0, "conduction_spin_splitting_coefficient_α_eV_Å": 0}, "measured": ["Measured on GeO2 (rutile, P42/mnm): band gap 4.68 eV.", "Measured on GeO2 (amorphous): optical gap 5.6 eV (absorption edge, fused glass)."], "structure": {"cell": {"a": 9.753, "c": 2.864}, "sites": [["Ge", "8h", 0.1493, 0.331, 0], ["O", "8h", 0.0422, 0.6617, 0], ["O", "8h", 0.2949, 0.6543, 0]], "relaxed_in": "r²SCAN", "starting_structure": "a calculated one from the Open Quantum Materials Database"}, "ground_state": {"method": "r²SCAN", "program": "dft", "energy_above_hull_meV_per_atom": 67, "magnetic_order": "none"}, "notes_on_the_results": {"notes": ["Without the coupling, neither edge is a threefold level that lies clear of the other bands, so no split-off energy is given.", "The remaining notes are on the crystal's structure and ground state.", "The crystal lies 67 meV per atom above another structure of this formula, one from the Materials Project in space group P4_2/mnm."]}, "run_times": {"this_property": ["r²SCAN+SOC single point with band energies (12 atoms, 81 k-points, with a search for the band edges over many further k-points): 6 s on 16 vCPUs (AMD EPYC)."]}}